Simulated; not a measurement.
{"formula": "Ge", "space_group": "Fd-3m", "property": "point defect", "of": {"defect": "As on Ge's site", "site": ["Ge", "8a", 0.125, 0.125, 0.125]}, "method": {"name": "HSE06 supercell at one k-point, with the atoms held where r²SCAN left them after a search in PBEsol, and corrected for its size", "program": "VASP 6.6.1, with our DFT code for the band gap and the permittivities, and pydefect 0.10.1 for the correction", "known_error": "Twenty donors' levels were 0.13 eV from measured ones on average, but the eight deeper than 0.1 eV were 0.3 off and the worst 1.2."}, "notes": ["A DX centre isn't ruled out, since the search has missed that deep state of charge −1 in other such donors. Only the nearest neighbours are listed, so longer bonds may be left out.", "A shallow level's depth isn't the hybrid's own, since the model takes its mass and permittivity from the study in r²SCAN."], "caution": "Some of these results are doubtful; see the notes after them.", "structure": {"origin_choice": 2, "cell": {"a": 15.249}, "sites": [["Ge", "8a", 0.125, 0.125, 0.125], ["Ge", "32e", 0.2169, 0.2169, 0.2169], ["Ge", "96g", 0.0674, 0.0674, 0.3704]], "relaxed_in": "r²SCAN", "starting_structure": "a calculated one from the Materials Project"}, "values": {"host_band_gap_eV": 1.42, "stable_charges": [1, 0], "transition_levels": [{"charges": "+1/0", "above_valence_band_eV": 1.4, "below_conduction_band_eV": 0.02, "kind": "shallow donor"}]}, "measured": ["Measured on Ge (diamond, Fd-3m): defect level below the conduction band 0.01 eV (for As, donor, approximate value).", "Measured on Ge (diamond, Fd-3m): defect level below the conduction band 0.013 eV (for As, donor)."], "ground_state": {"method": "r²SCAN", "program": "our DFT code", "energy_above_hull_meV_per_atom": 45, "magnetic_order": "none"}, "notes_on_the_results": {"notes": ["Charges from +1 to −1 were calculated, in a supercell of 68 atoms whose images lie 10.8 Å apart. There, at one mean-value k-point, away from Γ, VASP relaxed nine defect structures with PBEsol, and then, with r²SCAN, the best at each charge that the defect held. A relaxation stops, often at its first step in the second functional, once it is predicted to gain under 4 meV more in the first or 8 meV in the second, and that gain is counted. One that runs out of steps may have up to 50 meV left. The size correction (after Kumagai and Oba) uses a static permittivity of 11.6. Of three sites it is on the one that is lowest at a charge of +1, by 0.05 and 0.18 eV in PBEsol. Its other charges were started only there, and on another site its levels may differ.", "VASP then ran HSE06 on two of the defect's structures and on the perfect cell, with the atoms held. Those are the states that were stable in r²SCAN or might become so, and the hybrid hasn't tested any other charge. The valence-band top is the perfect cell's highest level, moved by r²SCAN's step from its k-point to the true top, and the gap of 1.4 eV is HSE06's by our DFT code.", "As the Fermi level rises through the gap, the defect's charge goes from +1 to 0. (+1/0) is shallow: no deeper state of its electron was found, and a hydrogen-like model with a calculated band mass of 0.2 free-electron masses binds it by roughly 0.02 eV. No negative state was found to be stable in the gap.", "Counting from the valence-band top, the study from r²SCAN's energies, in the same gap, has (+1/0) shallow, about 0.02 eV from the conduction-band bottom by a hydrogen-like model.", "At a charge of +1, it has 4 Ge at 2.46 Å, where Ge had 4 Ge at 2.43 Å.", "In HSE06 some of the charge is in a band at a charge of 0, so that state is left out.", "These further numbers aren't settled. A state at a charge of 0 isn't counted, since some of the charge is in a band. If it is counted, then by HSE06's own states, at +1 and 0, (+1/0) lies 0.46 eV inside the conduction band. The energy of so spread an electron depends on the cell. At its one k-point, the perfect crystal's lowest empty level lies 0.69 eV above the conduction-band bottom, and the electron gains up to 0.07 eV by exchange with itself.", "The remaining notes are on the crystal's structure and ground state.", "Another structure of this formula, a measured one (COD 9011999) in space group Fd-3m too but with its atoms arranged differently, lies 44 meV per atom below the crystal.", "At its size, the gap in r²SCAN is typically 20 to 40% too narrow, by our tests, and can be under half the real one."]}, "run_times": {"this_property": ["Our DFT code, r²SCAN single point (34 atoms, 16 k-points): 17 s on 4 vCPUs (AMD EPYC).", "Our DFT code, HSE06 single point with band energies (34 atoms, 16 k-points, bands at 1 k-point): 1.9 min on 32 vCPUs (AMD EPYC).", "Our DFT code, r²SCAN single point with band energies (34 atoms, 3×3×3 k-mesh, bands at 4 k-points): 10 s on 16 vCPUs (AMD EPYC).", "Our DFT code, r²SCAN DFPT Γ-point phonons, permittivity and Born charges with their ground state (34 atoms, 3×3×3 k-mesh, 4×4×4 k-mesh for the density and further k-points of its own for the field's response): 4.8 min on 16 vCPUs (AMD EPYC).", "pydefect, finite-size charge corrections, 9 runs: 2 to 4 s each on 4 vCPUs (AMD EPYC), summing to 27 s.", "Its runs, timed or not, include those on the perfect crystal, and the semilocal search for the defect's structures."]}}